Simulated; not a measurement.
{"formula": "HfZrTiNiPd3As4", "space_group": "Pm", "property": "relaxed structure and formation energy", "method": {"name": "r²SCAN", "program": "dft", "known_error": "On compounds other than oxides and halides in our tests, it missed measured formation enthalpies by 0.06 eV per atom and volumes by 1.6% on average. Its competing phases and elements may have used any of our builds. Put on one zero, their energies agreed within 0.13 meV per atom in nine of ten, but about one magnetic run in fifty ended in another state."}, "notes": ["A learned potential took the relaxation's first steps, and DFT finished it. No distortion of lower symmetry was looked for, except any that an order of spins or orbitals brings, so the crystal may be unstable against one.", "The values with spin–orbit coupling rest on a further run, with no atom moved. All the others leave it out.", "The hull is built from a list of measured and predicted phases of these elements, in the same method. Most of those were relaxed by a learned potential and then loosely by DFT, which in a few left the potential's cell as it was.", "In our tests the cohesive energies of 22 transition metals missed by 0.4 eV per atom on average, and a compound carries its elements' errors in proportion.", "The states at the Fermi level are averaged over about 0.1 eV.", "A label such as Pd1 counts that element's sites, in the structure's order.", "The formation energy is relative to hcp Hf, ω-Zr (lower in r²SCAN than its usual form), ω-Ti (lower in r²SCAN than its usual form), ferromagnetic fcc Ni, fcc Pd (ferromagnetic in r²SCAN, unlike the real metal; the moments lower that metal by about 10 meV per Pd atom) and black As (not its usual form).", "Our list of phases has no other structure of this formula, so none was compared."], "structure": {"cell": {"a": 6.449, "b": 3.822, "c": 7.615, "beta": 91.95}, "sites": [["Hf", "1a", 0, 0, 0], ["Zr", "1b", 0.0774, 0.5, 0.3771], ["Ti", "1b", 0.5736, 0.5, 0.4987], ["Ni", "1a", 0.3888, 0, 0.2498], ["Pd", "1a", 0.9009, 0, 0.6303], ["Pd", "1b", 0.1806, 0.5, 0.7578], ["Pd", "1b", 0.6833, 0.5, 0.1157], ["As", "1a", 0.3163, 0, 0.5591], ["As", "1a", 0.7701, 0, 0.3165], ["As", "1b", 0.293, 0.5, 0.0765], ["As", "1b", 0.7514, 0.5, 0.8003]], "relaxed_in": "r²SCAN", "before_relaxation": {"source": "a calculated one from the Open Quantum Materials Database", "space_group": "Pm", "cell": {"a": 6.453, "b": 3.853, "c": 7.657, "beta": 91.31}, "sites": [["Hf", "1a", 0, 0, 0], ["Zr", "1b", 0.0764, 0.5, 0.3747], ["Ti", "1b", 0.5717, 0.5, 0.4986], ["Ni", "1a", 0.388, 0, 0.246], ["Pd", "1a", 0.8947, 0, 0.6322], ["Pd", "1b", 0.1797, 0.5, 0.7546], ["Pd", "1b", 0.6824, 0.5, 0.1183], ["As", "1a", 0.3138, 0, 0.5579], ["As", "1a", 0.7698, 0, 0.3174], ["As", "1b", 0.2932, 0.5, 0.0714], ["As", "1b", 0.7448, 0.5, 0.8013]]}}, "values": {"formation_energy_eV_per_atom": -0.831, "energy_above_hull_meV_per_atom": 18, "cohesive_energy_eV_per_atom": 4.94, "band_gap_eV": 0.0, "states_at_fermi_level_per_eV_per_atom": 0.1, "unenhanced_sommerfeld_coefficient_mJ_per_K2_per_mol_of_atoms": 0.24, "density_g_per_cm3": 8.81, "volume_Å3_per_atom": 17.05, "magnetic_order": "none", "formation_energy_with_spin_orbit_eV_per_atom": -0.829, "band_gap_with_spin_orbit_eV": 0.0, "states_at_fermi_level_with_spin_orbit_per_eV_per_atom": 0.1, "dimensions_of_bonding": 3, "is_polar": true, "nearest_neighbours_Å": {"Ni–As": 2.39, "Pd–As": 2.46, "Ti–As": 2.53, "Zr–As": 2.72, "Hf–As": 2.74}, "neighbours": {"Hf": "5 As (2 at 2.74, 1 at 2.87 and 2 at 2.89 Å), 5 Pd (1 at 2.87, 2 at 2.93 and 2 at 2.95 Å), 1 Ni at 3.10 Å and 2 Zr at 3.47 Å", "Zr": "5 As (1 at 2.72, 2 at 2.78 and 2 at 2.79 Å), 4 Pd (1 at 2.95, 2 at 2.97 and 1 at 3.17 Å), 2 Ni at 2.96 Å, 2 Ti at 3.30 and 3.41 Å and 2 Hf at 3.47 Å", "Ti": "5 As (1 at 2.53, 2 at 2.58 and 2 at 2.70 Å), 2 Ni at 2.92 Å, 4 Pd (2 at 2.99, 1 at 3.02 and 1 at 3.26 Å) and 2 Zr at 3.30 and 3.41 Å [1 more As at 3.64 Å]", "Ni": "4 As (2 at 2.39, 1 at 2.42 and 1 at 2.49 Å), 2 Pd at 2.90 Å, 2 Ti at 2.92 Å, 2 Zr at 2.96 Å and 1 Hf at 3.10 Å [NiAs₄ tetrahedron, angles 91 to 119°]", "Pd1": "4 As (1 at 2.51, 2 at 2.52 and 1 at 2.75 Å), 2 Pd at 2.78 Å, 1 Hf at 2.87 Å, 2 Zr at 2.97 Å and 2 Ti at 2.99 Å [PdAs₄ tetrahedron, angles 96 to 120°]", "Pd2": "4 As (1 at 2.51, 2 at 2.61 and 1 at 2.80 Å), 2 Pd at 2.78 Å, 2 Hf at 2.93 Å, 1 Zr at 2.95 Å and 1 Ti at 3.26 Å [PdAs₄ tetrahedron, uneven bonds, angles 94 to 118°]", "Pd3": "4 As (1 at 2.46, 2 at 2.50 and 1 at 2.52 Å), 2 Ni at 2.90 Å, 2 Hf at 2.95 Å, 1 Ti at 3.02 Å and 1 Zr at 3.17 Å", "As1": "1 Ni at 2.42 Å, 2 Ti at 2.58 Å, 3 Pd (2 at 2.61 and 1 at 2.75 Å) and 2 Zr at 2.79 Å", "As2": "1 Ni at 2.49 Å, 3 Pd (2 at 2.50 and 1 at 2.51 Å), 2 Ti at 2.70 Å, 2 Zr at 2.78 Å and 1 Hf at 2.87 Å", "As3": "2 Ni at 2.39 Å, 2 Pd at 2.51 and 2.52 Å, 1 Zr at 2.72 Å and 2 Hf at 2.74 Å", "As4": "4 Pd (1 at 2.46, 2 at 2.52 and 1 at 2.80 Å), 1 Ti at 2.53 Å and 2 Hf at 2.89 Å"}, "shortest_distances_of_other_pairs_Å": {"Hf–Hf": 3.82, "Zr–Zr": 3.82, "Ti–Ti": 3.82, "Ni–Ni": 3.82}, "lowest_mixture_of_other_formulas": [{"formula": "Zr3Pd4As4", "space_group": "Pm", "share_of_atoms": 0.333, "formation_energy_eV_per_atom": -0.934, "structure_is_from": "OQMD"}, {"formula": "Hf3Pd4As4", "space_group": "Pm", "share_of_atoms": 0.308, "formation_energy_eV_per_atom": -0.847, "structure_is_from": "OQMD"}, {"formula": "Ti3Ni4As4", "space_group": "Pm", "share_of_atoms": 0.25, "formation_energy_eV_per_atom": -0.76, "structure_is_from": "OQMD"}, {"formula": "HfPd5As", "space_group": "P4/mmm", "share_of_atoms": 0.048, "formation_energy_eV_per_atom": -0.684, "structure_is_from": "Alexandria"}, {"formula": "TiAs", "space_group": "P6_3/mmc", "share_of_atoms": 0.045, "formation_energy_eV_per_atom": -1.06, "structure_is_from": "the Materials Project"}, {"formula": "PdAs2", "space_group": "Pa-3", "share_of_atoms": 0.015, "formation_energy_eV_per_atom": -0.345, "structure_is_from": "the Materials Project"}], "energy_above_that_mixture_meV_per_atom": 18}, "notes_on_the_results": {"notes": ["Through its 5 As, Hf shares edges with 2 Hf, 2 Zr, 1 Ni and 5 Pd, and corners with 4 Ti, 3 Ni and 5 Pd. Through its 5 As, Zr shares edges with 2 Hf, 2 Zr, 2 Ti, 2 Ni and 4 Pd, and corners with 4 Ti, 2 Ni and 6 Pd. Through its 5 As, Ti shares edges with 2 Zr, 2 Ti, 2 Ni and 4 Pd, and corners with 4 Hf, 4 Zr and 8 Pd. Through its 4 As, Ni shares edges with 1 Hf, 2 Zr, 2 Ti and 2 Pd, and corners with 3 Hf, 2 Zr, 2 Ni (Ni–As–Ni 106°) and 6 Pd. Through its 4 As, Pd1 shares edges with 1 Hf, 2 Zr, 2 Ti and 2 Pd, and corners with 3 Hf, 2 Ti, 2 Ni and 6 Pd (Pd–As–Pd 99 to 130°). Through its 4 As, Pd2 shares edges with 2 Hf, 1 Zr, 1 Ti and 2 Pd, and corners with 3 Zr, 3 Ti, 4 Ni and 4 Pd (Pd–As–Pd 94 to 112°). Through its 4 As, Pd3 shares edges with 2 Hf, 1 Zr, 1 Ti and 2 Ni, and corners with 2 Hf, 3 Zr, 3 Ti and 8 Pd (Pd–As–Pd 100 to 130°).", "No lower state came from starting with parallel or opposed spins.", "It has no gap, as the valence and conduction bands overlap, by at least 0.33 eV.", "With spin–orbit coupling it has no gap, as the valence and conduction bands overlap by at least 0.30 eV. Without it there is none, as they overlap by at least 0.33 eV. The two overlaps come from different k-points, so a change in them needn't all be the coupling's."]}, "run_times": {"relaxation_and_ground_state": ["The learned potential PET-OMat, first guess at the structure, which DFT may not use (11 atoms): 11 s on 4 vCPUs (AMD EPYC).", "r²SCAN single point, 4 runs (11 atoms): from 16 s (192 k-points, light settings) to 17 s (54 k-points, spin-polarised) on 4 vCPUs (AMD EPYC), summing to 65 s.", "r²SCAN single point, 8 runs: from 10 s (11 atoms, 192 k-points, spin-polarised, light settings) to 78 s (22 atoms, 96 k-points, spin-polarised, light settings) on 16 vCPUs, summing to 4.3 min.", "r²SCAN relaxation (11 atoms, 200 k-points, 6 steps): 18 s on 16 vCPUs (AMD EPYC).", "r²SCAN single point with band energies, 4 runs (11 atoms, 240 k-points): from 11 s (bands at 30 k-points) to 38 s (bands at 1,108 k-points) on 16 vCPUs, summing to 1.8 min.", "r²SCAN single point with density of states (11 atoms, 96 k-points, 768-point k-mesh for the density of states): 28 s on 16 vCPUs (Intel Xeon).", "r²SCAN+SOC single point with density of states (11 atoms, 96 k-points, 768-point k-mesh for the density of states): 88 s on 16 vCPUs (Intel Xeon).", "r²SCAN+SOC single point with band energies (11 atoms, 96 k-points, bands at 15 k-points): 18 s on 16 vCPUs (AMD EPYC).", "Together these used 2.4 vCPU-hours."]}}